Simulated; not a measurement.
{"material": "amorphous Hf₆₂Al₂₃Si₁₅ oxide", "family": "amorphous high-κ oxides", "design": {"base": "Hf", "second": "Si", "second_percent": 15, "third": "Al", "third_percent": 23, "fourth": null, "fourth_percent": 0, "nitrogen": 0}, "nominal_atomic_percent": {"Al": 7.97, "Hf": 21.49, "O": 65.34, "Si": 5.2}, "method": "One cell of this glass, which learned potentials quenched from the melt and DFT then relaxed. One cell's values scatter about the glass's. Springs kept the hot anions from pairing. So fast a quench leaves more disorder than a real glass has, and the composition may really crystallise or unmix. VASP then calculated the cells in r²SCAN+rVV10 at one k-point, without spin. A cell counts as relaxed if no force is over 0.15 eV/Å. A learned potential proposes how the ions follow a strain or a field, and directions in which it slides are pinned. That can leave one cell's modulus a fifth too high. The moduli are Voigt's averages, an upper bound. Neighbours are counted within 1.32 times the cation's usual distance to its three nearest anions, and their means are over the cations. The mean bond length averages each kind of bond's median. The formation energy is from the elements' crystals and molecules, whose runs had their own cutoff and k-meshes, with no correction. The electrons' responses are plain r²SCAN's. The spectrum is of independent electrons on a finer mesh, with the empty bands raised by HSE06's shift. Tauc's line is fitted where α is 30,000 to 200,000 per cm, and no gap is given where it ends well below the cells' lowest transitions. The index is at 633 nm, from ε∞ in a finite field, with that spectrum's dispersion.", "check_against_measurements": {"summary": "Against measurements on dense films and bulk glasses of oxides and oxynitrides, this method's mean error, and its root-mean-square error in a change, were: density 1% low and 5% (45 cases); Young's modulus 18% low and 21% (29 cases); index 1% high and 3% (34 cases); dielectric constant κ 3% low and 37% (76 cases); Tauc gap 13% low and 23% (31 cases, and 1 with no value). Over amorphous materials of all sorts, they were 1% high and 2% for 50 bond lengths, and 1% high and 13% for 53 coordination numbers. No formation energy or thermal conductivity was compared.", "properties": {"density": {"bar": "met", "least_change_taken_as_resolved": "12%"}, "Young's modulus": {"bar": "missed, with an error in a change of 21% (23% among films), against a bar of 11% and 64% for predicting no change", "least_change_taken_as_resolved": "26%"}, "refractive index": {"bar": "missed, with an error in a change of 4.1% among films, against a bar of 3.5% and 19% for predicting no change", "least_change_taken_as_resolved": "7%"}, "dielectric constant κ": {"bar": "missed, with an error in a change of 37% (45% among films), against a bar of 15% and 90% for predicting no change", "least_change_taken_as_resolved": "57%"}, "Tauc gap": {"bar": "missed, with an error in a change of 23%, against a bar of 9% and 39% for predicting no change", "least_change_taken_as_resolved": "26%"}, "mean bond length": {"bar": "missed, with an error in a change of 2.7% among films, against a bar of 2% and 22% for predicting no change", "least_change_taken_as_resolved": "4%"}, "mean coordination number": {"bar": "missed, with an error in a change of 13% (15% among films), against a bar of 10% and 69% for predicting no change", "least_change_taken_as_resolved": "17%"}}}, "atoms_in_the_cell": {"Al": 8, "Hf": 21, "O": 64, "Si": 5}, "density_g_per_cm3": 7.241, "youngs_modulus_gpa": 134.181, "mean_coordination": 5.588, "mean_bond_length_angstrom": 2.002, "formation_energy_ev_per_atom": -3.495, "static_dielectric_constant": 14.231, "refractive_index": 1.93, "tauc_gap_ev": 5.857, "bulk_modulus_gpa": 139.008, "shear_modulus_gpa": 50.101, "electronic_dielectric_constant": 3.634, "hse06_gap_between_levels_at_gamma_ev": 5.713, "failures": [], "structure_from_the_learned_potential": {"cubic_cell_side_angstrom": 10.561, "positions_angstrom": {"Al": [[8.813, 9.86, 4.285], [4.551, 4.659, 9.455], [6.109, 8.861, 5.096], [6.804, 6.831, 10.544], [6.117, 5.021, 5.46], [3.561, 9.584, 3.407], [2.97, 3.764, 1.534], [7.226, 4.491, 7.966]], "Hf": [[0.134, 1.839, 5.136], [4.296, 9.116, 8.469], [6.244, 10.083, 0.731], [3.335, 1.079, 6.604], [7.128, 1.771, 5.624], [0.624, 8.874, 2.845], [8.514, 6.662, 3.31], [1.51, 2.97, 9.448], [6.076, 4.868, 2.172], [9.492, 9.398, 10.3], [9.39, 6.267, 9.195], [5.815, 1.538, 8.843], [3.425, 0.523, 0.458], [0.08, 5.333, 6.483], [4.004, 7.303, 0.999], [1.301, 8.988, 6.501], [3.007, 4.36, 6.448], [4.239, 1.945, 3.562], [0.355, 5.062, 1.844], [3.194, 6.597, 4.007], [0.834, 1.378, 1.921]], "O": [[2.302, 5.201, 2.556], [2.975, 1.959, 1.871], [9.384, 4.547, 3.003], [5.68, 7.457, 9.0], [3.256, 9.617, 6.804], [7.568, 7.796, 5.028], [4.679, 6.357, 2.661], [0.028, 6.902, 2.576], [1.223, 3.438, 0.948], [8.73, 2.363, 4.239], [6.935, 5.363, 3.975], [5.271, 1.351, 0.256], [7.765, 1.802, 8.563], [10.317, 0.153, 3.756], [6.103, 10.037, 9.261], [3.692, 0.334, 4.641], [9.099, 1.39, 6.495], [6.881, 3.655, 6.331], [8.335, 7.783, 10.185], [8.116, 10.377, 0.777], [10.04, 5.264, 0.132], [4.402, 5.301, 5.172], [9.579, 2.158, 1.739], [7.166, 10.322, 4.805], [3.834, 5.218, 7.975], [4.482, 3.716, 2.476], [5.889, 8.137, 0.921], [9.423, 6.352, 5.209], [0.771, 3.538, 6.079], [10.339, 2.464, 8.661], [6.412, 5.915, 6.964], [2.649, 2.717, 7.781], [8.1, 7.707, 7.551], [1.266, 0.516, 6.263], [2.75, 8.006, 2.46], [1.734, 8.418, 4.679], [4.604, 8.387, 4.312], [6.064, 2.188, 4.084], [9.661, 9.166, 5.71], [0.33, 7.724, 9.72], [7.279, 3.302, 2.0], [1.625, 1.197, 10.371], [9.691, 10.451, 8.641], [1.023, 5.493, 8.442], [9.017, 4.888, 7.611], [3.819, 0.576, 8.779], [5.257, 5.632, 0.27], [1.087, 2.472, 3.564], [3.366, 3.701, 10.329], [1.919, 5.851, 5.566], [8.987, 8.647, 3.042], [4.701, 10.424, 2.217], [10.462, 7.412, 7.089], [3.538, 2.741, 5.316], [7.524, 6.257, 1.616], [2.602, 6.457, 10.385], [2.118, 10.336, 2.53], [5.48, 1.207, 6.828], [5.696, 8.567, 6.813], [5.849, 3.604, 8.838], [0.205, 9.869, 1.15], [2.399, 7.907, 8.134], [7.483, 5.578, 9.401], [3.65, 9.113, 10.467]], "Si": [[1.647, 6.897, 9.165], [8.673, 3.033, 2.721], [8.999, 7.723, 6.139], [6.495, 7.39, 7.61], [9.271, 1.374, 8.142]]}}, "structure_relaxed_by_dft": {"cubic_cell_side_angstrom": 10.556, "positions_angstrom": {"Al": [[8.813, 9.86, 4.283], [4.546, 4.658, 9.448], [6.101, 8.859, 5.096], [6.8, 6.833, 10.548], [6.112, 5.018, 5.462], [3.555, 9.579, 3.416], [2.969, 3.758, 1.528], [7.221, 4.499, 7.961]], "Hf": [[0.135, 1.843, 5.119], [4.293, 9.113, 8.467], [6.243, 10.078, 0.729], [3.334, 1.083, 6.602], [7.122, 1.766, 5.627], [0.623, 8.864, 2.855], [8.513, 6.644, 3.308], [1.496, 2.998, 9.441], [6.061, 4.87, 2.177], [9.502, 9.383, 10.291], [9.38, 6.26, 9.193], [5.815, 1.544, 8.841], [3.417, 0.53, 0.432], [0.079, 5.332, 6.48], [3.998, 7.3, 1.006], [1.302, 8.996, 6.509], [3.002, 4.347, 6.432], [4.239, 1.922, 3.543], [0.356, 5.039, 1.859], [3.185, 6.591, 4.011], [0.835, 1.367, 1.911]], "O": [[2.309, 5.2, 2.551], [2.969, 1.953, 1.855], [9.362, 4.549, 3.016], [5.676, 7.459, 9.006], [3.25, 9.615, 6.808], [7.567, 7.797, 5.032], [4.676, 6.352, 2.666], [0.03, 6.887, 2.57], [1.234, 3.439, 0.937], [8.727, 2.359, 4.24], [6.929, 5.361, 3.978], [5.277, 1.347, 0.255], [7.765, 1.767, 8.562], [10.311, 0.16, 3.753], [6.096, 10.03, 9.253], [3.699, 0.323, 4.652], [9.098, 1.382, 6.484], [6.876, 3.653, 6.332], [8.33, 7.778, 10.186], [8.121, 10.376, 0.752], [10.048, 5.25, 0.134], [4.398, 5.295, 5.17], [9.581, 2.173, 1.734], [7.163, 10.317, 4.803], [3.816, 5.216, 7.973], [4.471, 3.706, 2.478], [5.884, 8.134, 0.931], [9.426, 6.352, 5.205], [0.781, 3.534, 6.075], [10.331, 2.463, 8.645], [6.409, 5.918, 6.96], [2.655, 2.716, 7.782], [8.1, 7.708, 7.552], [1.271, 0.525, 6.243], [2.743, 8.005, 2.46], [1.738, 8.422, 4.684], [4.601, 8.376, 4.305], [6.061, 2.188, 4.085], [9.668, 9.163, 5.703], [0.322, 7.717, 9.712], [7.264, 3.3, 2.002], [1.619, 1.208, 10.352], [9.716, 10.432, 8.623], [1.013, 5.494, 8.434], [9.004, 4.886, 7.608], [3.817, 0.577, 8.778], [5.252, 5.633, 0.269], [1.091, 2.495, 3.548], [3.374, 3.688, 10.319], [1.911, 5.845, 5.555], [8.99, 8.639, 3.046], [4.696, 10.433, 2.226], [10.457, 7.403, 7.092], [3.544, 2.732, 5.307], [7.513, 6.257, 1.616], [2.596, 6.45, 10.383], [2.114, 10.337, 2.554], [5.478, 1.212, 6.831], [5.69, 8.568, 6.812], [5.847, 3.609, 8.826], [0.214, 9.853, 1.153], [2.393, 7.91, 8.136], [7.468, 5.586, 9.397], [3.659, 9.109, 10.47]], "Si": [[1.646, 6.892, 9.161], [8.659, 3.032, 2.722], [8.995, 7.721, 6.136], [6.492, 7.391, 7.613], [9.275, 1.361, 8.13]]}}, "run_times": ["melt and quench on the learned potential PET-MAD-S 1.6 (with VASP's single points, to correct its pressure), 6 runs (98 to 104 atoms): 6,242 to 7,111 s each on 4 vCPUs (AMD EPYC).", "r²SCAN+rVV10 relaxation in VASP, 6 runs (98 to 104 atoms): 229 to 484 s each on 16 vCPUs (AMD EPYC, Intel Xeon).", "r²SCAN response to a field in VASP, 4 runs (98 to 101 atoms): 1,042 to 3,286 s each on 16 vCPUs (AMD EPYC).", "r²SCAN+rVV10 force constants in VASP, 4 runs (98 to 101 atoms): 578 to 1,061 s each on 16 vCPUs (AMD EPYC).", "r²SCAN+rVV10 elastic constants in VASP, 6 runs (98 to 104 atoms): 750 to 2,169 s each on 16 vCPUs (AMD EPYC).", "HSE06 levels in VASP, 4 runs (98 to 101 atoms): 135 to 528 s each on 16 vCPUs (AMD EPYC, Intel Xeon).", "r²SCAN optical spectrum in VASP, 4 runs (98 to 101 atoms): 451 to 690 s each on 16 vCPUs (AMD EPYC, Intel Xeon)."]}